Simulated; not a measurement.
{"formula": "BaCd2(AsO4)2", "space_group": "R-3", "property": "orbital make-up of the electronic states", "method": {"name": "r²SCAN, with Löwdin's projections of the states", "program": "our DFT code", "known_error": "In our tests on 61 crystals, our DFT code and VASP agreed within 0.05 eV on a centre and 1 point on a share nine times in ten, but another choice of orbitals often changes a share by 10 to 60% of itself, and typically moves a centre by 0.1 eV, or by 0.3 for an early metal's d and 0.7 for a metal's p."}, "notes": ["Our DFT code projects the states on free atoms' orbitals, made orthogonal by Löwdin's method, and our own script averages over energy, so counts and shares are approximate.", "A shell's centre is the mean energy of the middle 80% of its filled states, over all its element's atoms, and its marks are the means around their 10% and 90% points. Its count includes its share of the bonds, so a formally empty shell has one too.", "What a shell has below the lowest energy that is counted, as in the 2s bands of N, O and F, is left out, so its count can be short.", "In our tests against measurement (in arXiv:1505.05245 and arXiv:2007.11150), r²SCAN put the d states of Zn and Cd 1.6 to 3.2 eV too high.", "Energies are from the valence-band top, and states are counted down to −12 eV, or −17 for Ba 5p, Cd 4d and As 4s. A shell may have gaps between its marks, so its centre is a mean and needn't be a level. Weight in a distant band can pull a mark far out, and the centre too.", "The shares of the highest filled and the lowest empty state are means over any states that are degenerate with them. Those within 0.3 eV can differ, since a flatter band nearby can outweigh that state.", "The empty d shell of Ba is projected on for the shares, and not for the counts.", "The d shell of Ba is wide enough to take in part of the neighbours' states, so its weight in the filled states can be too high.", "These states are calculated without spin–orbit coupling, which would split Ba 5p.", "The remaining notes are on the crystal's structure and ground state.", "The gap in r²SCAN is typically 20 to 30% too narrow, by our tests."], "caution": "Some of these results are doubtful; see the notes after them.", "structure": {"cell": {"a": 5.321, "c": 22.345}, "sites": [["Ba", "3a", 0, 0, 0], ["Cd", "6c", 0, 0, 0.1824], ["As", "6c", 0, 0, 0.4162], ["O", "6c", 0, 0, 0.342], ["O", "18f", 0.0098, 0.3874, 0.2252]], "relaxed_in": "r²SCAN", "starting_structure": "a calculated one, made by putting other elements into a structure from the Materials Project or the Crystallography Open Database and relaxing it with the learned potential PET-OMat"}, "values": {"filled_shells": {"Ba 5p": {"electrons_per_atom": 6.0, "centre_eV": -10.24, "lower_mark_eV": -10.3, "upper_mark_eV": -9.8}, "Cd 4d": {"electrons_per_atom": 9.9, "centre_eV": -6.37, "lower_mark_eV": -7.0, "upper_mark_eV": -4.4}, "As 4s": {"electrons_per_atom": 0.5, "centre_eV": -8.19, "lower_mark_eV": -8.7, "upper_mark_eV": -5.5}, "As 4p": {"electrons_per_atom": 1.2, "centre_eV": -4.31, "lower_mark_eV": -6.5, "upper_mark_eV": -2.3}, "O 2p": {"electrons_per_atom": 5.1, "centre_eV": -2.19, "lower_mark_eV": -6.0, "upper_mark_eV": -0.4}}, "shares_within_0.3_eV_of_the_valence_band_top_percent": {"O 2p": 94, "Cd 4d": 2, "Ba 5d": 1, "As 4p": 1, "the rest": 2}, "shares_within_0.3_eV_of_the_conduction_band_bottom_percent": {"O 2p": 17, "As 4s": 9, "the rest": 73}, "shares_of_the_highest_filled_state_percent": {"O 2p": 96, "Cd 4d": 1, "the rest": 2}, "shares_of_the_lowest_empty_state_percent": {"O 2p": 14, "As 4s": 9, "the rest": 76}}, "ground_state": {"method": "r²SCAN", "program": "our DFT code", "energy_above_hull_meV_per_atom": 6, "magnetic_order": "none"}, "notes_on_the_results": {"notes": ["The highest energy at which Ba 5p holds most of the states is −10.14 eV, and the next band begins 1.40 eV above that.", "The rest of the states lies in shells that aren't named, such as most elements' outer s, or in no orbital, as between the atoms. At the conduction-band bottom it is so large that the named shells are a poor description. Most metals' empty p shells aren't projected on, so their neighbours' counts and shares take in part of that weight."]}, "run_times": {"this_property": ["Our DFT code, r²SCAN single point with density of states, 2 runs (13 atoms, 6×6×6 k-mesh, 12×12×12 k-mesh for the density of states): 26 to 39 s each on 16 vCPUs (Intel Xeon).", "Of these, the runs added for the analysis of the shells (methods run: r²SCAN) used 10 vCPU-minutes.", "Of these, the runs added for the analysis of the band edges (methods run: r²SCAN) used 6.9 vCPU-minutes.", "A calculation may also rest on runs that weren't added for it."]}}